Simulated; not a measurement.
{"material": "GaN with In on 8.33% of the cation sites, as a (0001) film at 0% biaxial strain", "series": ["GaN with 4 X on cation sites, in a cell of 48 formula units, as a film at 0% strain: the element X changes", "GaN with n In on cation sites, in a cell of 48 formula units, as a film at 0% strain: the number n changes", "GaN with 4 In on cation sites, in a cell of 48 formula units, as a film: the strain changes"], "method": "Plane-wave PAW DFT in our DFT code, with static nuclei, in a neutral periodic cell of 48 formula units, Ga44In4N48. Structures were searched with the learned potential PET-MAD, which also proposed the steps, and relaxed on r²SCAN+rVV10's forces at the k-point (¼, ¼, ¼). Values in r²SCAN, PBEsol and LDA are each relaxed again in that functional, on its own lattice, and HSE06's are single points on the r²SCAN+rVV10 structures. Energies, gaps and charges are taken on four k-points that include Γ, after a search for lower electronic states, which also tries spin in the main method, and in the others if the gap is narrow. A gap is between the last filled and the first empty level there, a defect's included. The smooth cutoff is centred at 570 eV, or 510 eV in HSE06. The film is a bulk cell with no surfaces, whose plane is held at this strain from the same composition's stress-free wurtzite phase (positive is tensile). Its height is free. The cations are in one fixed quasi-random arrangement. Coordinations are Hoppe's effective ones, with their weighted bond lengths. The layered structure is the wurtzite's own cell, relaxed with each column's mean buckling held at zero, so it needn't be a minimum. Two cells' levels are lined up by the mean electrostatic potential at their N atoms. There is no vibrational, surface or interface energy.", "known_errors": ["The checks against measurements give mean differences, for r²SCAN+rVV10 unless another method is named. Our marks were set beforehand. A value's is in brackets, and changes between compositions or stresses have to be within 50% of their size, with 80% going the right way.", "The lattice constant a, against AlScN and GaScN films: 0.8% off on 13 values (mark 1%); the changes are 31% off; 9 of 9 go the right way. This met our marks.", "The ratio c/a, against AlScN, AlBN, GaScN and ZnMgO films: 0.9% off on 20 values (mark 1.5%); the changes are 33% off; 12 of 12 go the right way. This met our marks.", "The HSE06 gap, against AlScN, AlBN, AlYN and ZnMgO films: 12% off on 13 values (mark 10%); the changes are 39% off; 7 of 8 go the right way. This missed our marks.", "The dopant's share past which rock salt is lower than wurtzite, against where it first appears in films: 33% off on 4 values (mark 25%). This missed our marks. It's 49% against 35 to 40% in AlScN, 37% against 58% in ZnMgO, and 19% against 30% in AlCrN.", "Other dopants weren't checked, nor the effects of vacancies or strain.", "VASP's r²SCAN+rVV10 differs by 1% on 7 energies (of 339 meV per formula unit on average).", "In undoped crystals, on 33 energies (of 350 meV per formula unit on average), the differences from the RPA are 3% for r²SCAN+rVV10, 5% for r²SCAN, 9% for PBEsol, 6% for LDA and 4% for HSE06.", "A doped cell's stress-free phases are searched twice, the second time harder. So a lower form may remain.", "Another quasi-random arrangement of the dopants changed 36 energies between phases by 5% on average, and 27 meV per formula unit at most."], "energy_over_the_wurtzite_phase_meV_per_formula_unit": {"layered hexagonal (held flat)": {"r²SCAN+rVV10": 568.2, "r²SCAN": 558.1, "PBEsol": 542.0, "LDA": 570.0, "HSE06": 566.3, "methods_agree_on_the_sign": "yes"}}, "lowest_of_these": {"r²SCAN+rVV10": "wurtzite", "r²SCAN": "wurtzite", "PBEsol": "wurtzite", "LDA": "wurtzite", "HSE06": "wurtzite"}, "changes": {"from": "GaN with In on 8.33% of the cation sites, stress-free", "the layered hexagonal (held flat) phase's energy over the wurtzite phase's, in meV per formula unit": {"r²SCAN+rVV10": 95.6, "r²SCAN": 80.3, "PBEsol": 89.4, "LDA": 99.0, "HSE06": 92.0, "methods_agree_on_the_sign": "yes"}, "the wurtzite phase's gap, in eV": {"r²SCAN+rVV10": 0.0, "r²SCAN": 0.0, "PBEsol": 0.0, "LDA": 0.0, "HSE06": 0.0, "methods_agree_on_the_sign": "too close to tell"}, "the wurtzite phase's last filled and first empty levels, in eV": {"HSE06": [0.0, 0.0]}}, "phases": {"wurtzite": {"search": "PET-MAD relaxed 17 starts, of which 17 kept this phase, and r²SCAN+rVV10 refined 1.", "r²SCAN+rVV10": {"a_A": 3.207, "c_A": 5.217, "c_over_a": 1.627, "mean_u": 0.377, "least_and_most_buckling_of_a_column_A": [0.56, 0.68], "volume_per_cation_site_A3": 23.23, "by_element": {"Ga": {"coordination": 4.0, "bond_A": 1.948, "bader_charge_e": 1.67}, "In": {"coordination": 4.0, "bond_A": 2.113, "bader_charge_e": 1.58}, "N": {"coordination": 3.9, "bond_A": 1.957, "bader_charge_e": -1.66}}, "mean_stress_in_the_plane_GPa": -0.1}, "r²SCAN": {"a_A": 3.214, "c_A": 5.229}, "PBEsol": {"a_A": 3.212, "c_A": 5.229}, "LDA": {"a_A": 3.182, "c_A": 5.183}, "gap_eV": {"r²SCAN+rVV10": 2.05, "r²SCAN": 2.05, "PBEsol": 1.6, "LDA": 1.82, "HSE06": 2.93}}, "layered hexagonal (held flat)": {"r²SCAN+rVV10": {"a_A": 3.207, "c_A": 5.124, "c_over_a": 1.598, "mean_u": 0.5, "least_and_most_buckling_of_a_column_A": [0.0, 0.0], "volume_per_cation_site_A3": 22.81, "by_element": {"Ga": {"coordination": 3.1, "bond_A": 1.844, "bader_charge_e": 1.69}, "In": {"coordination": 3.6, "bond_A": 2.065, "bader_charge_e": 1.66}, "N": {"coordination": 3.0, "bond_A": 1.851, "bader_charge_e": -1.69}}, "mean_stress_in_the_plane_GPa": -18.0}, "r²SCAN": {"a_A": 3.214, "c_A": 5.202}, "PBEsol": {"a_A": 3.212, "c_A": 5.149}, "LDA": {"a_A": 3.182, "c_A": 5.087}, "gap_eV": {"r²SCAN+rVV10": 2.23, "r²SCAN": 2.18, "PBEsol": 1.74, "LDA": 2.02, "HSE06": 3.07}, "last_filled_and_first_empty_levels'_shifts_from_the_wurtzite_phase_eV": {"HSE06": [0.07, 0.21]}}}, "r²SCAN+rVV10_structure_of_the_wurtzite_phase": {"cell_A": [[9.62, 0.0, 0.0], [0.0, 11.108, 0.0], [0.0, 0.0, 10.434]], "fractional_positions": {"Ga": "0.9993 0.0013 0.9999; 0.1656 0.2501 0.9996; 0.0010 0.1667 0.2500; 0.1628 0.4161 0.2471; 0.9963 0.9999 0.4998; 0.1627 0.2510 0.5000; 0.9999 0.1670 0.7494; 0.1624 0.4170 0.7536; 0.9987 0.5004 0.9999; 0.1651 0.7498 0.0003; 0.0018 0.6668 0.2499; 0.1633 0.9161 0.2465; 0.9960 0.4992 0.5000; 0.1622 0.7515 0.4996; 0.0005 0.6660 0.7495; 0.1633 0.9163 0.7538; 0.3326 0.0001 0.0006; 0.5006 0.2474 0.0036; 0.3310 0.1689 0.2475; 0.5021 0.4121 0.2477; 0.5041 0.2472 0.4965; 0.3315 0.1647 0.7529; 0.3315 0.5011 0.0048; 0.4985 0.7511 0.9969; 0.3306 0.6714 0.2478; 0.5003 0.9190 0.2467; 0.5025 0.7521 0.5039; 0.3297 0.6710 0.7531; 0.5014 0.9168 0.7535; 0.6679 0.0002 0.9997; 0.8337 0.2493 0.9995; 0.6685 0.1649 0.2497; 0.8356 0.4126 0.2499; 0.6713 0.9985 0.4995; 0.8336 0.2489 0.4995; 0.6683 0.1626 0.7493; 0.8368 0.4158 0.7503; 0.6691 0.4985 0.0007; 0.8362 0.7517 0.9971; 0.8363 0.9193 0.2493; 0.6734 0.4988 0.5012; 0.8354 0.7508 0.5033; 0.6696 0.6690 0.7504; 0.8350 0.9174 0.7502", "In": "0.3326 0.0001 0.4990; 0.5007 0.4145 0.7524; 0.3318 0.5015 0.4946; 0.6670 0.6677 0.2499", "N": "0.0004 0.0028 0.1866; 0.1651 0.2507 0.1861; 0.9990 0.1650 0.4383; 0.1512 0.4116 0.4323; 0.0002 0.0012 0.6881; 0.1670 0.2507 0.6890; 0.9999 0.1669 0.9369; 0.1657 0.4169 0.9413; 0.9980 0.5009 0.1870; 0.1647 0.7500 0.1866; 0.9983 0.6647 0.4385; 0.1519 0.9124 0.4323; 0.9998 0.4999 0.6880; 0.1644 0.7523 0.6880; 0.0005 0.6659 0.9366; 0.1651 0.9165 0.9411; 0.3312 0.0015 0.1900; 0.5007 0.2457 0.1896; 0.3317 0.1804 0.4329; 0.5149 0.4115 0.4354; 0.3316 0.9975 0.7024; 0.4998 0.2352 0.6829; 0.3329 0.1674 0.9405; 0.4989 0.4158 0.9549; 0.3331 0.5008 0.1943; 0.4885 0.7570 0.1813; 0.3335 0.6831 0.4338; 0.5140 0.9123 0.4329; 0.3202 0.5072 0.6969; 0.4994 0.7504 0.6920; 0.3317 0.6671 0.9401; 0.5007 0.9181 0.9400; 0.6685 0.9997 0.1868; 0.8348 0.2475 0.1875; 0.6697 0.1636 0.4371; 0.8342 0.4141 0.4372; 0.6680 0.9971 0.6879; 0.8329 0.2494 0.6878; 0.6668 0.1666 0.9376; 0.8341 0.4154 0.9375; 0.6694 0.4877 0.1853; 0.8466 0.7572 0.1828; 0.6682 0.6661 0.4528; 0.8341 0.9150 0.4374; 0.6797 0.5054 0.6869; 0.8361 0.7520 0.6906; 0.6673 0.6666 0.9401; 0.8338 0.9180 0.9371"}}, "run_times": ["one phase's search with PET-MAD, and its r²SCAN+rVV10 relaxations in our DFT code (96 atoms): 169 s on 4 vCPUs (AMD EPYC).", "one phase's search with PET-MAD, and its r²SCAN+rVV10 relaxations in our DFT code (96 atoms): 137 s on 8 vCPUs (AMD EPYC).", "one phase's r²SCAN+rVV10 relaxations in our DFT code as a clamped film, with starts and steps from PET-MAD (96 atoms): 109 s on 8 vCPUs (Intel Xeon).", "one route's r²SCAN+rVV10 relaxations and elastic bands in our DFT code, with starts and steps from PET-MAD (96 atoms): 607 s on 8 vCPUs (AMD EPYC 9755).", "r²SCAN+rVV10 single points in our DFT code, with a search for lower electronic states and Bader charges (96 atoms): 435 s on 8 vCPUs (AMD EPYC 9755).", "the phases, bands and saddle relaxed again in r²SCAN, in our DFT code, with steps from PET-MAD (96 atoms): 735 s on 8 vCPUs (AMD EPYC 9755).", "r²SCAN single points in our DFT code, with a search for lower electronic states (96 atoms): 123 s on 8 vCPUs (AMD EPYC 9755).", "the phases, bands and saddle relaxed again in PBEsol, in our DFT code, with steps from PET-MAD (96 atoms): 445 s on 8 vCPUs (AMD EPYC 9755).", "PBEsol single points in our DFT code, with a search for lower electronic states (96 atoms): 83 s on 8 vCPUs (AMD EPYC 9755).", "the phases, bands and saddle relaxed again in LDA, in our DFT code, with steps from PET-MAD (96 atoms): 374 s on 8 vCPUs (AMD EPYC 9755).", "LDA single points in our DFT code, with a search for lower electronic states (96 atoms): 98 s on 8 vCPUs (AMD EPYC 9755).", "HSE06 single points in our DFT code, with a search for lower electronic states (96 atoms): 30 s on one H100."]}